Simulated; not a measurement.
{"formula": "Mg3Nb2O8", "space_group": "Cmce", "property": "point defect", "of": {"defect": "W on Nb's site"}, "method": {"name": "DD-RSH-CAM supercell at one k-point, with the atoms held where r²SCAN left them after a search in PBEsol, and corrected for its size", "program": "VASP 6.6.1, with our DFT code for the band gap and the permittivities, and pydefect 0.10.1 for the correction", "known_error": "Seventeen donors' levels were 0.19 eV from measured ones on average, but the six deeper than 0.1 eV were 0.4 off and the worst 1.7."}, "notes": ["Charges from +1 to −3 were calculated, in a supercell of 78 atoms whose images lie 10.5 Å apart. There, at one mean-value k-point, away from Γ, VASP relaxed 19 defect structures with PBEsol, and then, with r²SCAN, the best at each charge that the defect held. A relaxation stops, often at its first step in the second functional, once it is predicted to gain under 4 meV more in the first or 8 meV in the second, and that gain is counted. One that runs out of steps may have up to 50 meV left. The size correction (after Kumagai and Oba) uses a static permittivity of 8.1 to 9.1 by axis.", "VASP then ran DD-RSH-CAM on five of the defect's structures and on the perfect cell, with the atoms held. Those are the states that were stable in r²SCAN or might become so, with any other spin that lay lowest in PBEsol but that neither of the two could hold, and the hybrid hasn't tested any other charge. The valence-band top is the perfect cell's highest level, moved by r²SCAN's step from its k-point to the true top, and the gap of 7.9 eV is DD-RSH-CAM's by our DFT code. DD-RSH-CAM's share of exact exchange falls from 100% at short range to 29% at long range, which is the inverse of the crystal's electronic permittivity, and is half way between at 0.3 Å. Where a band edge is made of d levels whose shell isn't full, DD-RSH-CAM's gap can be far too wide: by 1 to 3 eV in the monoxides from MnO to NiO (Liu et al., 2020, J. Phys.: Condens. Matter 32, 015502). In our tests it is 0.7 eV too wide in TiO₂, whose shell is empty, and in LiCoO₂, whose cobalt has no moment, it is 6.5 eV where HSE06 gives 4.2.", "Where W has a partly filled d or f shell, its levels are less sure, since its structures and spins come from semilocal functionals, and a hybrid too can misplace such a shell.", "Only the nearest neighbours are listed, so longer bonds may be left out.", "The remaining notes are on the crystal's structure and ground state.", "In a wide-gap oxide of Ti, V, Nb, Ta, Mo or W, the gap in r²SCAN is typically 0 to 15% below the measured edge of absorption, by our tests."], "caution": "Some of these results are doubtful; see the notes after them.", "values": {"host_band_gap_eV": 7.95, "stable_charges": [1, 0, -1, -2, -3], "transition_levels": [{"charges": "+1/0", "above_valence_band_eV": 5.26, "below_conduction_band_eV": 2.69}, {"charges": "0/-1", "above_valence_band_eV": 6.56, "below_conduction_band_eV": 1.39}, {"charges": "-1/-2", "above_valence_band_eV": 6.95, "below_conduction_band_eV": 1.0}, {"charges": "-2/-3", "above_valence_band_eV": 7.1, "below_conduction_band_eV": 0.85}]}, "structure": {"cell": {"a": 6.124, "b": 11.861, "c": 8.574}, "sites": [["Mg", "4a", 0, 0, 0], ["Mg", "8e", 0.25, 0.1305, 0.25], ["Nb", "8f", 0, 0.1246, 0.6176], ["O", "8f", 0, 0.0012, 0.2423], ["O", "8f", 0, 0.2434, 0.2322], ["O", "16g", 0.2418, 0.1162, 0.4917]], "relaxed_in": "r²SCAN", "starting_structure": "a guess, made by putting other elements into another crystal's structure, and relaxing or resizing it with learned potentials"}, "ground_state": {"method": "r²SCAN", "program": "our DFT code", "energy_above_hull_meV_per_atom": 46, "magnetic_order": "none"}, "notes_on_the_results": {"notes": ["As the Fermi level rises through the gap, the defect's charge goes from +1 to 0, then −1, then −2, then −3. (+1/0) lies 5.26 eV above the valence-band top and 2.69 eV below the conduction-band bottom. (0/−1) lies 6.56 eV above the valence-band top and 1.39 eV below the conduction-band bottom. (−1/−2) lies 6.95 eV above the valence-band top and 1.00 eV below the conduction-band bottom. (−2/−3) lies 7.10 eV above the valence-band top and 0.85 eV below the conduction-band bottom.", "Counting from the valence-band top, the study from r²SCAN's energies, in HSE06's gap of 6.1 eV, has (+1/0) at 4.43 eV; (0/−1) at 5.21 eV; (−1/−2) at 5.78 eV; (−2/−3) at 5.88 eV. That puts (+1/0) 1.68 eV, (0/−1) 0.90 eV, (−1/−2) 0.33 eV and (−2/−3) 0.23 eV below HSE06's conduction-band bottom.", "At a charge of +1, it has 4 O at 1.78 to 1.83 Å, where Nb had 4 O at 1.83 to 1.92 Å. At a charge of 0, with one unpaired electron and 85% of the atoms' spin on one W, it has 4 O at 1.83 to 1.90 Å, where Nb had 4 O at 1.83 to 1.92 Å. At a charge of −1, it has 4 O at 1.82 to 1.96 Å, where Nb had 4 O at 1.83 to 1.92 Å, and one O atom has moved 0.8 Å off its site. At a charge of −2, with one unpaired electron and 81% of the atoms' spin on one Nb and one W, it has 4 O at 1.83 to 2.06 Å, where Nb had 4 O at 1.83 to 1.92 Å, and lies 0.4 Å off the site. At a charge of −3, it has 4 O at 1.83 to 2.15 Å, where Nb had 4 O at 1.83 to 1.92 Å, and lies 0.6 Å off the site.", "At a charge of −3, DD-RSH-CAM leaves a force of 1.1 eV/Å, net of any in the perfect cell, on an atom, so that state might gain up to some tenths of an eV by relaxing.", "The charge −2 is stable by only 0.07 eV, which is within this method's error, so it may not be stable at all. In the study in r²SCAN, the last electron at a charge of −1, −2 and −3 is bound hardly more deeply, if at all, than one that traps itself in the perfect crystal, which gains 0.91 eV with its self-interaction avoided. So it may belong or pass to the host, and those charges may not be stable."]}, "run_times": {"this_property": ["Our DFT code, r²SCAN DFPT permittivity and Born charges with their ground state (26 atoms, 45 k-points, further k-points of its own for the field's response): 17 s on 16 vCPUs (AMD EPYC).", "Our DFT code, RPA@r²SCAN dielectric matrix at one q-point with its ground state (26 atoms, 3 k-points, 1,299 empty bands, 150 eV screening cutoff): 47 s on 16 vCPUs (Intel Xeon).", "Our DFT code, DD-RSH-CAM single point (26 atoms, 3×3×3 k-mesh): 43 s on 16 vCPUs (Intel Xeon).", "Our DFT code, DD-RSH-CAM's screened stand-in single point with band energies (26 atoms, 3×3×3 k-mesh, bands at 4 k-points): 2.8 min on 16 vCPUs (Intel Xeon).", "Our DFT code, r²SCAN single point (26 atoms, 45 k-points): 11 s on 4 vCPUs (Intel Xeon).", "Our DFT code, HSE06 single point with band energies (26 atoms, 3×3×3 k-mesh, bands at 4 k-points): 2.0 min on 16 vCPUs (Intel Xeon).", "Our DFT code, r²SCAN single point with band energies (26 atoms, 90 k-points, bands at 4 k-points): 23 s on 4 vCPUs (Intel Xeon).", "Our DFT code, r²SCAN DFPT Γ-point phonons, permittivity and Born charges with their ground state (26 atoms, 45 k-points, further k-points of its own for the field's response): 55 s on 16 vCPUs (AMD EPYC).", "pydefect, finite-size charge corrections, 24 runs: 2 to 3 s each on 4 vCPUs, summing to 54 s.", "Its runs, timed or not, include those on the perfect crystal, and the semilocal search for the defect's structures."]}}